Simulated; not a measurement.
{"material": "amorphous SiO₂/largely crystalline HfO₂ with an oxide layer of 50% Al and 50% Ba", "family": "dipole layers between amorphous silica and largely crystalline hafnia", "design": {"dopant": "Ba", "codopant": "Al", "share": 50}, "added_cations_1e14_per_cm2": {"Al": 3.63, "Ba": 3.63}, "method": "Learned potentials made this structure. NEP89 quenched the two films, and PET-MAD relaxed them, and then, with every mass set to 25 u, melted the middle of the stack at 5000 K, held it at 3200 K for 4.5 ps, cooled it to 1400 K in 9 ps and then to 100 K, and relaxed it. r²SCAN at 500 eV (PAW, Γ point, dipole correction) then relaxed it for up to 12 steps, towards 0.12 eV/Å. Atoms tagged 0 stayed where the potentials put them, and those tagged 2 moved as one body. The undoped stacks' and crystalline oxides' values were calculated beforehand in the DFT code, with the same PAW files. A threshold shift is the vacuum step of a blank, which is the same stack with a layer of HfO₂, less this stack's.", "check_against_measurements": "This method missed its check: for six elements, differences between mean shifts were 0.32 V off, where 0.25 was allowed and predicting no change gives 0.44. That supports a large change's direction, and not its size. The other quantities are unchecked. Measured with Al alone, in other stacks: +40 mV for each 10¹⁴/cm² (Suarez-Segovia et al., IEEE Electron Device Letters), and +0.12 V for 0.56 nm of its oxide (Zheng et al., IEEE Transactions on Electron Devices, 2022). No measured shift was compared for Ba.", "limits": "There is no silicon channel, gate metal or fixed charge, and the layer was put at the interface by hand. The potentials have no explicit long-range electrostatics. PET-MAD's energies favour large dipoles more than r²SCAN's do, so it probably exaggerates differences between layers. The slab's free faces can set its gap. The melt's height is fixed by an assumed volume for each oxide, which the added thickness mostly repeats.", "note": "This is one small glass. Its step scatters from glass to glass by 0.6 to 1.2 V, depending on the layer, so only the mean of many is a prediction. A state's shares are as the DFT code divides it among the atoms, and another division would give other shares.", "zero_of_the_shifts": "The blank only adds HfO₂ to HfO₂, which should shift nothing, yet its vacuum step lies 0.26 ± 0.05 V from that of the stack with no layer, for an unknown cause. So the zero of these shifts is unsure by about that much, and those from the blank were mostly more negative than the measured ones.", "threshold_shift_of_all_cells_V": {"mean": -0.695, "standard_error": 0.081, "cells": 128, "mean_from_the_stack_with_no_layer": -0.43}, "r2SCAN": {"vacuum_step_hafnia_less_silica_eV": 0.095, "slab_gap_eV": 3.774, "highest_filled_state_shares": {"Si": 0.01, "O": 0.96, "Hf": 0.02, "Al": 0.01, "Ba": 0.0}, "lowest_empty_state_shares": {"Si": 0.19, "O": 0.63, "Hf": 0.03, "Al": 0.01, "Ba": 0.14}, "threshold_shift_V": -1.342, "largest_force_left_eV_per_angstrom": 0.044, "dopants": {"Al": {"effective_coordination_number": 4.48, "oxygen_bond_angstrom": 1.822, "share_of_its_oxygens_on_Si": 0.33, "share_of_its_oxygens_on_Hf": 0.78}, "Ba": {"effective_coordination_number": 4.57, "oxygen_bond_angstrom": 2.681, "share_of_its_oxygens_on_Si": 0.59, "share_of_its_oxygens_on_Hf": 0.45}}, "Si_O_Si_bridges": 43, "oxygens_on_one_Si": 11, "O_O_bonds": 0}, "structure_from_the_learned_potentials": {"cell_angstrom": [10.5, 10.5, 29.0], "elements": "Si O O O O O O Si O Si O O Si O Si Si O O O O O O O Si O Si Si Si O Si O O Si O Si O O O Si Si O O O O O O Si Si O O O O O O Si Si O O O O O Si Si O O O O Si O Si O Si Hf O O Hf O O Hf Hf Hf O O Hf O O Hf O O O O O O Hf Hf O O Hf O O O O O O O O Hf O O Hf O O Hf Hf O O Hf O O O O O O Hf O Hf O O O Hf O O O Hf Hf Hf Hf O O O O O Hf Hf Al O O O Ba Al Al O Ba Al O Ba Ba O O O O O", "tags": "111010101010111010011001010101100011111010010110000111001101001101000001211112221112221121212212111211121112221221221211222121111212212121212222111111111111111111", "positions_angstrom": [[5.936, 1.323, 12.827], [2.989, 10.281, 11.083], [0.453, 4.275, 11.392], [4.388, 4.452, 6.134], [1.686, 8.249, 12.135], [7.135, 4.186, 6.066], [1.728, 2.026, 11.787], [8.097, 5.47, 6.442], [7.031, 2.303, 12.084], [2.338, 1.19, 5.878], [6.384, 1.446, 9.841], [5.652, 2.505, 7.511], [5.233, 7.649, 9.76], [5.467, 6.266, 10.511], [0.372, 5.372, 12.614], [0.326, 8.301, 8.503], [6.389, 10.256, 12.541], [5.387, 7.601, 8.111], [7.51, 8.94, 7.045], [8.2, 0.232, 10.751], [3.094, 7.937, 14.213], [2.685, 3.723, 7.846], [7.8, 0.941, 7.635], [0.438, 2.715, 10.956], [9.202, 10.196, 5.489], [7.849, 1.933, 10.671], [0.176, 9.542, 5.821], [1.589, 8.354, 13.852], [9.549, 5.746, 5.741], [3.143, 1.35, 11.26], [8.0, 5.963, 10.369], [5.148, 8.707, 5.849], [6.307, 1.23, 8.283], [0.181, 9.492, 7.435], [2.422, 8.798, 10.815], [5.924, 8.708, 15.665], [9.568, 7.97, 9.517], [3.644, 7.885, 10.235], [7.47, 4.879, 9.219], [5.132, 10.328, 6.106], [9.885, 4.99, 13.874], [1.743, 5.409, 5.906], [5.978, 4.854, 8.348], [9.48, 2.16, 11.197], [0.517, 6.892, 7.713], [3.375, 2.066, 9.775], [5.578, 9.704, 16.896], [0.481, 6.482, 6.139], [0.49, 7.967, 5.353], [2.345, 2.781, 5.42], [3.814, 0.568, 5.56], [6.104, 8.946, 10.226], [1.466, 8.8, 9.513], [8.12, 8.3, 11.728], [2.765, 4.144, 6.276], [6.256, 7.944, 6.781], [7.813, 3.431, 9.836], [1.966, 5.411, 13.035], [8.501, 5.274, 8.017], [4.411, 1.669, 12.227], [6.557, 0.323, 5.443], [7.849, 10.387, 6.374], [7.185, 9.589, 11.237], [10.105, 6.618, 11.844], [1.267, 0.123, 5.248], [0.89, 2.628, 9.393], [5.297, 0.058, 7.731], [2.272, 2.344, 8.591], [1.971, 1.234, 7.462], [5.749, 4.013, 6.957], [7.004, 6.656, 6.162], [8.97, 7.191, 10.814], [9.976, 2.245, 23.316], [2.025, 0.662, 20.108], [4.302, 5.289, 18.789], [0.503, 5.649, 19.678], [9.968, 0.44, 19.775], [3.579, 3.994, 23.743], [2.136, 7.493, 22.221], [4.727, 5.742, 23.309], [2.984, 5.99, 14.888], [6.726, 9.406, 18.098], [9.398, 9.224, 17.979], [9.975, 5.744, 23.325], [5.976, 5.743, 21.724], [6.018, 0.492, 23.69], [0.544, 2.193, 19.528], [2.625, 4.295, 16.042], [8.827, 7.496, 23.752], [7.966, 5.55, 18.542], [8.83, 0.501, 23.751], [6.224, 6.81, 17.515], [8.828, 3.993, 23.746], [4.725, 9.24, 23.315], [8.165, 7.529, 17.993], [0.726, 9.238, 21.74], [1.811, 7.463, 20.147], [5.898, 2.087, 19.661], [1.858, 2.105, 17.891], [0.77, 3.996, 23.689], [4.707, 7.77, 19.681], [7.257, 0.465, 20.091], [1.915, 3.909, 19.991], [3.254, 9.241, 21.927], [4.126, 9.345, 17.556], [6.657, 3.97, 20.089], [0.349, 9.073, 19.572], [8.506, 2.246, 21.927], [0.77, 0.494, 23.69], [7.392, 7.495, 22.218], [7.16, 2.192, 18.105], [3.578, 7.492, 23.742], [9.977, 9.244, 23.327], [6.048, 5.903, 19.491], [8.505, 9.247, 21.94], [3.25, 5.743, 21.926], [2.923, 4.065, 18.078], [0.733, 2.243, 21.734], [3.612, 6.923, 16.608], [1.871, 9.262, 18.323], [0.724, 5.747, 21.738], [3.257, 2.242, 21.933], [6.019, 3.999, 23.69], [3.247, 0.538, 18.535], [3.579, 0.491, 23.746], [3.138, 7.559, 18.475], [10.032, 4.624, 16.575], [5.028, 5.91, 14.723], [1.766, 5.844, 18.172], [7.393, 0.496, 22.223], [7.176, 7.683, 20.026], [8.504, 5.746, 21.937], [6.018, 7.489, 23.686], [8.566, 3.828, 17.726], [7.39, 3.996, 22.218], [8.445, 0.48, 18.303], [4.725, 2.243, 23.322], [9.838, 7.255, 19.349], [5.979, 2.249, 21.739], [9.892, 3.954, 19.502], [0.769, 7.495, 23.699], [5.979, 9.239, 21.733], [2.141, 3.992, 22.217], [2.142, 0.492, 22.219], [5.308, 7.076, 16.052], [7.51, 3.438, 15.978], [4.802, 0.201, 19.738], [8.105, 0.586, 16.199], [8.692, 9.263, 14.56], [10.046, 5.98, 15.444], [5.898, 9.175, 19.877], [9.736, 2.057, 17.84], [0.612, 2.428, 15.589], [6.782, 1.776, 16.035], [5.403, 0.786, 16.668], [3.37, 5.125, 10.674], [7.056, 4.487, 13.763], [4.214, 2.485, 18.649], [0.742, 9.638, 14.227], [8.797, 7.064, 16.071], [6.084, 1.805, 14.335], [0.863, 7.013, 14.751]]}, "structure_after_r2SCAN": {"cell_angstrom": [10.5, 10.5, 29.0], "elements": "Si O O O O O O Si O Si O O Si O Si Si O O O O O O O Si O Si Si Si O Si O O Si O Si O O O Si Si O O O O O O Si Si O O O O O O Si Si O O O O O Si Si O O O O Si O Si O Si Hf O O Hf O O Hf Hf Hf O O Hf O O Hf O O O O O O Hf Hf O O Hf O O O O O O O O Hf O O Hf O O Hf Hf O O Hf O O O O O O Hf O Hf O O O Hf O O O Hf Hf Hf Hf O O O O O Hf Hf Al O O O Ba Al Al O Ba Al O Ba Ba O O O O O", "tags": "111010101010111010011001010101100011111010010110000111001101001101000001211112221112221121212212111211121112221221221211222121111212212121212222111111111111111111", "positions_angstrom": [[5.922, 1.427, 12.747], [3.009, 10.34, 10.892], [0.59, 4.347, 11.115], [4.388, 4.452, 6.134], [1.658, 8.413, 12.036], [7.135, 4.186, 6.066], [1.702, 2.039, 11.752], [8.097, 5.47, 6.442], [7.024, 2.389, 11.998], [2.338, 1.19, 5.878], [6.388, 1.462, 9.831], [5.652, 2.505, 7.511], [5.318, 7.704, 9.761], [5.648, 6.307, 10.448], [0.602, 5.451, 12.332], [0.326, 8.301, 8.503], [6.403, 10.37, 12.452], [5.387, 7.601, 8.111], [7.51, 8.94, 7.045], [8.267, 0.304, 10.704], [3.391, 8.028, 13.833], [2.685, 3.723, 7.846], [7.8, 0.941, 7.635], [0.451, 2.754, 10.881], [9.202, 10.196, 5.489], [7.869, 1.983, 10.64], [0.176, 9.542, 5.821], [1.859, 8.474, 13.726], [9.549, 5.746, 5.741], [3.129, 1.385, 11.218], [8.1, 5.969, 10.376], [5.148, 8.707, 5.849], [6.307, 1.23, 8.283], [0.181, 9.492, 7.435], [2.491, 8.821, 10.738], [6.192, 8.756, 15.158], [9.538, 8.057, 9.467], [3.757, 7.906, 10.276], [7.474, 4.927, 9.233], [5.132, 10.328, 6.106], [10.273, 4.964, 13.643], [1.743, 5.409, 5.906], [5.978, 4.854, 8.348], [9.48, 2.288, 11.232], [0.517, 6.892, 7.713], [3.383, 2.15, 9.76], [5.82, 9.714, 16.41], [0.481, 6.482, 6.139], [0.49, 7.967, 5.353], [2.345, 2.781, 5.42], [3.814, 0.568, 5.56], [6.2, 9.009, 10.157], [1.559, 8.692, 9.427], [8.169, 8.364, 11.687], [2.765, 4.144, 6.276], [6.256, 7.944, 6.781], [7.813, 3.457, 9.786], [2.213, 5.558, 12.581], [8.501, 5.274, 8.017], [4.386, 1.711, 12.165], [6.557, 0.323, 5.443], [7.849, 10.387, 6.374], [7.235, 9.67, 11.206], [10.208, 6.69, 11.711], [1.267, 0.123, 5.248], [0.848, 2.51, 9.328], [5.297, 0.058, 7.731], [2.272, 2.344, 8.591], [1.971, 1.234, 7.462], [5.749, 4.013, 6.957], [7.004, 6.656, 6.162], [9.01, 7.254, 10.773], [10.207, 2.26, 22.751], [2.267, 0.665, 19.526], [4.558, 5.273, 18.233], [0.716, 5.655, 19.112], [10.202, 0.436, 19.242], [3.809, 4.008, 23.178], [2.367, 7.507, 21.656], [4.958, 5.757, 22.744], [3.285, 6.018, 14.421], [6.965, 9.402, 17.596], [9.635, 9.258, 17.384], [10.205, 5.759, 22.76], [6.207, 5.758, 21.159], [6.249, 0.506, 23.126], [0.797, 2.187, 18.991], [2.87, 4.315, 15.484], [9.058, 7.51, 23.187], [8.23, 5.605, 18.088], [9.061, 0.516, 23.186], [6.489, 6.81, 16.982], [9.058, 4.008, 23.182], [4.956, 9.254, 22.75], [8.4, 7.56, 17.508], [0.957, 9.252, 21.175], [2.036, 7.481, 19.586], [6.091, 2.088, 19.13], [2.093, 2.118, 17.324], [1.0, 4.01, 23.124], [4.945, 7.75, 19.156], [7.48, 0.495, 19.539], [2.145, 3.932, 19.415], [3.485, 9.256, 21.362], [4.372, 9.291, 17.031], [6.92, 3.962, 19.506], [0.613, 9.101, 19.012], [8.736, 2.26, 21.362], [1.001, 0.509, 23.124], [7.622, 7.509, 21.653], [7.358, 2.209, 17.576], [3.809, 7.507, 23.177], [10.208, 9.258, 22.762], [6.282, 5.906, 18.953], [8.736, 9.261, 21.375], [3.481, 5.757, 21.361], [3.156, 4.081, 17.536], [0.964, 2.258, 21.169], [3.903, 6.896, 16.12], [2.108, 9.275, 17.744], [0.955, 5.762, 21.173], [3.488, 2.256, 21.368], [6.25, 4.014, 23.125], [3.507, 0.543, 17.936], [3.81, 0.505, 23.181], [3.376, 7.563, 17.954], [10.342, 4.672, 16.318], [5.304, 5.967, 14.199], [2.013, 5.87, 17.626], [7.623, 0.51, 21.658], [7.408, 7.712, 19.483], [8.734, 5.76, 21.372], [6.249, 7.504, 23.12], [8.802, 3.852, 17.341], [7.62, 4.01, 21.653], [8.678, 0.49, 17.796], [4.956, 2.257, 22.757], [10.091, 7.298, 18.799], [6.21, 2.264, 21.174], [10.114, 3.938, 19.073], [0.999, 7.509, 23.134], [6.21, 9.253, 21.168], [2.371, 4.007, 21.652], [2.372, 0.506, 21.654], [5.576, 7.128, 15.54], [7.841, 3.494, 15.544], [5.018, 0.191, 19.186], [8.254, 0.646, 15.711], [9.074, 9.301, 14.308], [10.382, 5.991, 15.17], [6.107, 9.172, 19.34], [9.953, 2.069, 17.35], [0.837, 2.406, 15.092], [6.964, 1.888, 15.722], [5.573, 0.795, 16.316], [3.603, 5.04, 10.39], [7.389, 4.645, 13.44], [4.428, 2.505, 18.126], [1.131, 9.797, 14.218], [9.044, 7.037, 15.602], [6.021, 2.03, 14.195], [1.168, 7.087, 14.507]]}, "run_times": ["melt and quench of 2 cells with the learned potential PET-MAD, 64 runs (162 atoms): 2,515 to 5,271 s each on 4 vCPUs (AMD EPYC, Intel Xeon).", "r²SCAN relaxation, 128 runs (162 atoms): 84 to 915 s each on 16 vCPUs (AMD EPYC, Intel Xeon).", "HSE06 single point, 4 runs (162 atoms): 379 to 1,149 s each on 16 vCPUs (AMD EPYC, Intel Xeon)."]}